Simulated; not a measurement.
{"formula": "Sr2NiCuSn4", "space_group": "Amm2", "property": "orbital make-up of the electronic states", "method": {"name": "r²SCAN, with Löwdin's projections of the states", "program": "our DFT code", "known_error": "In our tests on 61 crystals, our DFT code and VASP agreed within 0.05 eV on a centre and 1 point on a share nine times in ten, but another choice of orbitals often changes a share by 10 to 60% of itself, and typically moves a centre by 0.1 eV, or by 0.3 for an early metal's d and 0.7 for a metal's p."}, "notes": ["Our DFT code projects the states on free atoms' orbitals, made orthogonal by Löwdin's method, and our own script averages over energy, so counts and shares are approximate.", "A shell's centre is the mean energy of the middle 80% of its filled states, over all its element's atoms, and its marks are the means around their 10% and 90% points. Its count includes its share of the bonds, so a formally empty shell has one too.", "Energies are from the Fermi level, and states are counted down to −12 eV, or −17 for Sn 5s and Sn 5p. A shell may have gaps between its marks, so its centre is a mean and needn't be a level. Weight in a distant band can pull a mark far out, and the centre too.", "Densities of states are of both spins, and are converged to about 5%, except beside narrow peaks and in dips. Those at the Fermi level are averaged over about 0.1 eV, so beside a steep edge they take in its tail.", "The rest of the states lies in shells that aren't named, such as most elements' outer s, or in no orbital, as between the atoms. Most metals' empty p shells aren't projected on, so their neighbours' counts and shares take in part of that weight.", "The empty d shell of Sr is projected on for the shares, and not for the counts.", "The d shell of Sr is wide enough to take in part of the neighbours' states, so its weight at the Fermi level can be too high.", "These states are calculated without spin–orbit coupling, which would split Sn 5p."], "values": {"filled_shells": {"Ni 3d": {"electrons_per_atom": 9.0, "centre_eV": -1.69, "lower_mark_eV": -2.7, "upper_mark_eV": -0.8}, "Cu 3d": {"electrons_per_atom": 9.8, "centre_eV": -3.26, "lower_mark_eV": -3.8, "upper_mark_eV": -2.5}, "Sn 5s": {"electrons_per_atom": 1.5, "centre_eV": -7.43, "lower_mark_eV": -9.5, "upper_mark_eV": -3.0}, "Sn 5p": {"electrons_per_atom": 3.2, "centre_eV": -2.56, "lower_mark_eV": -6.2, "upper_mark_eV": -0.5}}, "states_at_the_fermi_level_per_eV_per_atom": 0.39, "mean_states_per_eV_per_atom_in_ranges_from_the_fermi_level": {"−1.5 to 0 eV": 0.71, "−0.3 to 0 eV": 0.46, "0 to 0.3 eV": 0.34, "0 to 1.5 eV": 0.29}, "shares_at_the_fermi_level_percent": {"Sn 5p": 47, "Sr 4d": 21, "Ni 3d": 15, "Sn 5s": 6, "Cu 3d": 4, "the rest": 6}, "states_at_the_fermi_level_per_eV_per_atom_of_its_element": {"Sr 4d": 0.33, "Ni 3d": 0.48, "Cu 3d": 0.14, "Sn 5s": 0.048, "Sn 5p": 0.36}}, "structure": {"cell": {"a": 4.527, "b": 4.613, "c": 19.057}, "sites": [["Sr", "2a", 0, 0, 0], ["Sr", "2b", 0.5, 0, 0.2188], ["Ni", "2a", 0, 0, 0.7918], ["Cu", "2b", 0.5, 0, 0.4347], ["Sn", "2a", 0, 0, 0.3588], ["Sn", "2a", 0, 0, 0.6591], ["Sn", "2b", 0.5, 0, 0.5691], ["Sn", "2b", 0.5, 0, 0.8579]], "relaxed_in": "r²SCAN", "starting_structure": "a calculated one from the Open Quantum Materials Database"}, "ground_state": {"method": "r²SCAN", "program": "our DFT code", "energy_above_hull_meV_per_atom": 0, "magnetic_order": "none"}, "notes_on_the_results": {"notes": ["Within 1.5 eV of the Fermi level the density of states, per eV and atom and averaged over about 0.1 eV, is highest (1.11) at −1.30 eV. Within 1.5 eV of the Fermi level it is lowest (0.22) at +1.10 eV."]}, "run_times": {"this_property": ["Our DFT code, r²SCAN single point with density of states, 2 runs (8 atoms, 8×8×8 k-mesh, 15×15×15 k-mesh for the density of states): 75 to 78 s each on 16 vCPUs (AMD EPYC).", "Of these, the runs added for the analysis of the shells (methods run: r²SCAN) used 21 vCPU-minutes.", "Of these, the runs added for the analysis of the Fermi level (methods run: r²SCAN) used 20 vCPU-minutes.", "A calculation may also rest on runs that weren't added for it."]}}